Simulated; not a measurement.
{"formula": "Sn4As3Se", "space_group": "C2/m", "property": "Bader charges", "method": {"name": "r²SCAN+rVV10, with Bader's analysis of the density", "program": "our DFT code", "known_error": "In our tests on over 100 crystals, our DFT code's and VASP's mean charges of an element differed by 0.01 e in the median, and by about 0.3 e at most, in perchlorates, where our DFT code's match a calculation with all the electrons."}, "notes": ["Sites are numbered by element in the order of the structure's list, and are given only where an element's atoms differ by 0.05 e or more.", "A Bader charge is not an oxidation state: in a salt it's usually smaller, and in an alloy it also counts how the atoms share the space.", "Our own script averages the atoms' charges, and gives any maximum of the density on a bond between two like atoms of a non-metal or metalloid to those atoms.", "Electrons between the atoms, as in an electride, count as an atom's unless the density has a maximum there.", "The values leave out spin–orbit coupling."], "values": {"mean_charges_e": {"Sn": 0.78, "As": -0.76, "Se": -0.84}, "charges_of_unlike_sites_e": {"As1": -0.72, "As2": -0.78}, "mean_basin_volumes_Å3": {"Sn": 21.9, "As": 25.8, "Se": 27.8}}, "structure": {"cell": {"a": 13.593, "b": 4.084, "c": 7.073, "beta": 100.48}, "sites": [["Sn", "4i", 0.131, 0, 0.3673], ["Sn", "4i", 0.3735, 0, 0.116], ["As", "2a", 0, 0, 0], ["As", "4i", 0.2446, 0, 0.7478], ["Se", "2d", 0, 0.5, 0.5]], "relaxed_in": "r²SCAN+rVV10", "starting_structure": "a calculated one from the Alexandria database"}, "ground_state": {"method": "r²SCAN+rVV10", "program": "our DFT code", "energy_above_hull_meV_per_atom": 34, "magnetic_order": "none"}, "notes_on_the_results": {"notes": ["The remaining notes are on the crystal's structure and ground state.", "The crystal's relaxation began in space group P1 with 8 atoms in the primitive cell, and ended within 0.03 Å of the higher symmetry of space group C2/m."]}, "run_times": {"this_property": ["Our DFT code, r²SCAN+rVV10 single point with Bader charges (8 atoms, 432 k-points): 33 s on 16 vCPUs (AMD EPYC)."]}}